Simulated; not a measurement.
{"formula": "TiCrB4", "space_group": "P6/mmm", "property": "optical response and colour of a metal", "method": {"name": "r²SCAN", "program": "dft", "known_error": "In our tests on 21 metals, its reflectance near 633 nm missed the measured one by 4 percentage points in the median, but by 19 to 28 in copper, TiN and AuAl₂, and in an earlier test by 38 in VN."}, "notes": ["The spectrum is that of independent particles, without local fields or spin–orbit coupling. The free electrons' damping isn't calculated, but taken as 0.1 eV. The transitions between bands are smeared by 0.1 eV, and their lifetimes, which would smooth peaks and dips, are left out.", "A reflectance is a flat surface's at normal incidence, and the colour is that of its mirror reflection in daylight. They and ε are means over polarisations. The film is free-standing and has that mean ε, and the sunlight is AM1.5G. The sphere is far smaller than the wavelength, and a value for a range is a mean over photon energy.", "These are the figures of the magnetic order that is given, and can change much with that order. The plasma energy and colour can be far off if the moments are false.", "The lowest plasmon is taken as the first energy at which ε₁ rises through zero with an ε₂ under 2, or under 5 if that zero is sharp. The strongest peak of energy loss can lie far higher. Over 8 eV ε₁ often grazes zero, so the plasmon can be many eV wide, and another zero could have counted. Its energy hasn't been tested against measurement.", "The remaining notes are on the crystal's structure and ground state.", "r²SCAN puts the magnetic metals Cr, Fe and Co too low in energy beside many of their compounds, so one that has been made can seem unstable, most of all where that element is among its competing phases.", "r²SCAN can give a metal moments that are too large, or that the real one lacks, and can choose the wrong order."], "structure": {"cell": {"a": 3.019, "c": 6.207}, "sites": [["Ti", "1a", 0, 0, 0], ["Cr", "1b", 0, 0, 0.5], ["B", "4h", "1/3", "2/3", 0.2587]], "relaxed_in": "r²SCAN", "starting_structure": "a calculated one from the Materials Project"}, "values": {"unscreened_plasma_energy_of_free_electrons_eV": 3.76, "least_unscreened_plasma_energy_over_polarisations_eV": 3.7, "polarisation_of_plasmon_and_onset": "none, as they are those of the mean ε", "lowest_plasmon_eV": 23.83, "interband_onset_eV": null, "reflectance_percent": {"450 nm": 49, "550 nm": 52, "633 nm": 54, "650 nm": 54}, "permittivity_at_633_nm": {"ε1": 1.6, "ε2": 22}, "interband_ε2": {"0.5 eV": 60, "0.75 eV": 45, "1 eV": 36, "1.25 eV": 28, "1.5 eV": 24, "2 eV": 21, "3 eV": 15, "5 eV": 7.1}, "colour_CIELAB": {"L*": 77, "a*": 2, "b*": 3, "C*": 3}, "sunlight_absorbed_by_an_opaque_piece_percent": 44, "daylight_through_a_10_nm_film_percent": 24, "width_of_hyperbolic_range_eV": 0.0, "absorption_of_a_small_sphere_in_water_um2_per_um3": {"400 to 700 nm": 14, "700 to 1350 nm": 5.3}, "mean_interband_ε2_from_800_to_2500_nm": 37}, "ground_state": {"method": "r²SCAN", "program": "dft", "energy_above_hull_meV_per_atom": 14, "magnetic_order": "ferromagnetic"}, "notes_on_the_results": {"notes": ["The free electrons' plasma energy is 3.76 eV (3.7 across c and 3.9 along c). The mean ε₁ first rises through zero at 1.39 eV, but with an ε₂ of 25 that is too damped to count as a plasmon. The lowest zero that is sharp, or has little loss, is the plasmon at 23.83 eV.", "The mean ε₂ of the transitions between bands is already over 1 at 0.3 eV, the lowest energy that is looked at, so no onset is given. A clear window, in which it stays under 1 just above the plasmon, is looked for only where the plasmon lies under 5 eV.", "At 633 nm, by axis, ε is 2.9 + 20i across c and −0.95 + 25i along c. Depending on the polarisation, it reflects 51% across c and 58% along c, a contrast of 7 points.", "Between 0.5 and 5 eV, a small sphere of it in water absorbs with its most prominent peak at 4.88 eV, where its cross-section for each volume is 57 μm² per μm³ and ε is 0.12 + 5.9i for the polarisation that absorbs most. The sphere's plasmon needs ε₁ near −3.5 and a small ε₂.", "From 3.58 eV to 4.84 eV, ε₁ is negative for one polarisation and positive for another, and that is the widest of several such stretches. But to count as hyperbolic it has to be larger in size than ε₂ in both, and no such range is 0.05 eV wide. Within that stretch it comes nearest at 3.95 eV, where ε is −1.4 + 11i across c and 1.4 + 12i along c."]}, "run_times": {"this_property": ["r²SCAN single point with independent-particle optics (6 atoms, 2,048 k-points, 50 bands, k·p interpolation between the k-points, spin-polarised): 42 s on 4 vCPUs (AMD EPYC)."]}}